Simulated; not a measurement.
{"formula": "CrAu8Zn2", "space_group": "C2/m", "property": "Mössbauer parameters", "of": {"nucleus": "197Au"}, "method": {"name": "r²SCAN", "program": "dft", "known_error": "Those of linear gold(I) were 11 to 38% too small, and those of square-planar gold(III) up to 1.9 mm/s off, most of all where the measured one is near zero. These runs use the DFT code's usual PAW data, as the ground state did."}, "notes": ["The hyperfine field rests on the calculated magnetic order, leaves out its orbital and dipolar parts, which can be as large, and isn't given as a value. It has hardly been tested at this nucleus, and may be several times off.", "Spin–orbit coupling is left out, which can move the gradients at and beside Au. In our tests it moved some heavy elements' by next to nothing, and Bi's in Bi₂Se₃ by over half.", "The gradients are those of the magnetic state, whose order, uneven filling of the orbitals or slight distortion can give a site a gradient or an asymmetry that the structure's symmetry forbids.", "The remaining notes are on the crystal's structure and ground state.", "r²SCAN puts the magnetic metals Cr, Fe and Co too low in energy beside many of their compounds, so one that has been made can seem unstable, most of all where that element is among its competing phases.", "r²SCAN can give a metal moments that are too large, or that the real one lacks, and can choose the wrong order."], "caution": "Some of these results are doubtful; see the notes after them.", "structure": {"cell": {"a": 14.447, "b": 4.075, "c": 6.597, "beta": 108.91}, "sites": [["Cr", "2a", 0, 0, 0], ["Au", "4i", 0.1033, 0, 0.4593], ["Au", "4i", 0.178, 0, 0.9196], ["Au", "4i", 0.354, 0, 0.7947], ["Au", "4i", 0.4584, 0, 0.2691], ["Zn", "4i", 0.2794, 0, 0.3469]], "relaxed_in": "r²SCAN", "starting_structure": "a calculated one from the Alexandria database"}, "values": {"sites": {"Au1": {"isomer_shift_mm_per_s": null, "quadrupole_splitting_mm_per_s": 0.91, "Vzz_1e21_V_per_m2": 8.51, "asymmetry": 0.26, "Vzz_axis": "at 56° to its shortest bond (to Zn)", "contact_hyperfine_field_T": null}, "Au2": {"isomer_shift_mm_per_s": null, "quadrupole_splitting_mm_per_s": 0.12, "contact_hyperfine_field_T": null}, "Au3": {"isomer_shift_mm_per_s": null, "quadrupole_splitting_mm_per_s": 1.17, "Vzz_1e21_V_per_m2": 10.4, "asymmetry": 0.62, "Vzz_axis": "at 51° to its shortest bond (to Zn)", "contact_hyperfine_field_T": null}, "Au4": {"isomer_shift_mm_per_s": null, "quadrupole_splitting_mm_per_s": 0.4, "Vzz_1e21_V_per_m2": 3.66, "asymmetry": 0.4, "Vzz_axis": "at 40° to its shortest bond (to Zn)", "contact_hyperfine_field_T": null}}}, "ground_state": {"method": "r²SCAN", "program": "dft", "energy_above_hull_meV_per_atom": 14, "magnetic_order": "ferromagnetic", "kind_of_order_is_decided_in_this_method": false}, "notes_on_the_results": {"notes": ["The parameters are for atoms at rest. Velocities are for the γ ray of 77.3 keV. The splitting has the sign of eQVzz, for the ground level's tabulated quadrupole moment Q of +547 mb (Stone, IAEA, INDC(NDS)-0833, 2021). A site's number counts its element's sites in the structure's order.", "At Au1 the isomer shift comes out as +0.74 mm/s.", "At Au1 the calculation gives a contact hyperfine field of −37.2 T, counted as positive along the crystal's net spin moment.", "At Au2 the isomer shift comes out as +0.65 mm/s.", "At Au2, a coarser mesh of k-points changes the quadrupole splitting by 0.04 mm/s.", "So its gradient, in 10²¹ V/m², isn't given as a value: Vzz = +1.11 at 54° to its shortest bond (to Zn) and η = 0.40.", "At Au2 the calculation gives a contact hyperfine field of −35.0 T, counted as positive along the crystal's net spin moment.", "At Au3 the isomer shift comes out as +0.87 mm/s.", "At Au3 the calculation gives a contact hyperfine field of −60.4 T, counted as positive along the crystal's net spin moment.", "At Au4 the isomer shift comes out as +0.55 mm/s.", "At Au4, a coarser mesh of k-points changes the quadrupole splitting by 0.02 mm/s.", "At Au4 the calculation gives a contact hyperfine field of −65.5 T, counted as positive along the crystal's net spin moment.", "By Löwdin's projections in the DFT code, Au1's d orbitals hold 9.77 electrons, and dxy + dx²−y² − (dxz + dyz)/2 − dz² is −0.01, with z along the axis of Vzz; Au3's d orbitals hold 9.76 electrons, and dxy + dx²−y² − (dxz + dyz)/2 − dz² is −0.01, with z along the axis of Vzz; Au4's d orbitals hold 9.76 electrons, and dxy + dx²−y² − (dxz + dyz)/2 − dz² is −0.01, with z along the axis of Vzz. These counts move charge from anions to cations, so they compare only between sites with like neighbours, and to about 0.03 electron. A positive imbalance makes Vzz more positive, but uneven p orbitals, which aren't counted, often outweigh it.", "The isomer shift is against a source in Pt, from the density at the nucleus by a straight line that is fitted to the measured shifts of 12 sites. It misses those by nearly a fifth of their range, so the shift isn't given as a value.", "The remaining notes are on the crystal's structure and ground state.", "The magnetic order is undecided, since the lowest states are too close to rank with confidence."]}, "run_times": {"this_property": ["r²SCAN single point with electric field gradients (11 atoms, 1,024 k-points, spin-polarised): 98 s on 16 vCPUs (Intel Xeon).", "r²SCAN single point with electric field gradients on a coarser k-mesh as a check (11 atoms, 512 k-points, spin-polarised): 93 s on 16 vCPUs (Intel Xeon).", "r²SCAN single point (11 atoms, 512 k-points, spin-polarised): 66 s on 16 vCPUs (Intel Xeon).", "Together these used 69 vCPU-minutes."]}}